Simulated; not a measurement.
{"material": "amorphous SiO₂/largely crystalline HfO₂ with an oxide layer of 75% Ge and 25% Ti", "family": "dipole layers between amorphous silica and largely crystalline hafnia", "design": {"dopant": "Ge", "codopant": "Ti", "share": 25}, "added_cations_1e14_per_cm2": {"Ge": 5.44, "Ti": 1.81}, "method": "Learned potentials made this structure. NEP89 quenched the two films, and PET-MAD relaxed them, and then, with every mass set to 25 u, melted the middle of the stack at 5000 K, held it at 3200 K for 4.5 ps, cooled it to 1400 K in 9 ps and then to 100 K, and relaxed it. r²SCAN at 500 eV (PAW, Γ point, dipole correction) then relaxed it for up to 12 steps, towards 0.12 eV/Å. Atoms tagged 0 stayed where the potentials put them, and those tagged 2 moved as one body. The undoped stacks' and crystalline oxides' values were calculated beforehand in the DFT code, with the same PAW files. A threshold shift is the vacuum step of a blank, which is the same stack with a layer of HfO₂, less this stack's.", "check_against_measurements": "This method missed its check: for six elements, differences between mean shifts were 0.32 V off, where 0.25 was allowed and predicting no change gives 0.44. That supports a large change's direction, and not its size. The other quantities are unchecked. No measured shift was compared for Ge. Measured with Ti alone, in other stacks: about +0.25 V for 1 nm of its oxide (Maeng et al., Applied Physics Letters 96, 082905, 2010).", "limits": "There is no silicon channel, gate metal or fixed charge, and the layer was put at the interface by hand. The potentials have no explicit long-range electrostatics. PET-MAD's energies favour large dipoles more than r²SCAN's do, so it probably exaggerates differences between layers. The slab's free faces can set its gap. The melt's height is fixed by an assumed volume for each oxide, which the added thickness mostly repeats.", "note": "This is one small glass. Its step scatters from glass to glass by 0.6 to 1.2 V, depending on the layer, so only the mean of many is a prediction. A state's shares are as the DFT code divides it among the atoms, and another division would give other shares.", "zero_of_the_shifts": "The blank only adds HfO₂ to HfO₂, which should shift nothing, yet its vacuum step lies 0.26 ± 0.05 V from that of the stack with no layer, for an unknown cause. So the zero of these shifts is unsure by about that much, and those from the blank were mostly more negative than the measured ones. This layer's mean shift is negative from the blank and positive from the stack with no layer, so the calculation doesn't show which way it moves a threshold.", "threshold_shift_of_all_cells_V": {"mean": -0.03, "standard_error": 0.064, "cells": 124, "mean_from_the_stack_with_no_layer": 0.237}, "r2SCAN": {"vacuum_step_hafnia_less_silica_eV": -1.608, "slab_gap_eV": 3.416, "highest_filled_state_shares": {"Si": 0.01, "O": 0.95, "Hf": 0.02, "Ge": 0.01, "Ti": 0.01}, "lowest_empty_state_shares": {"Si": 0.01, "O": 0.21, "Hf": 0.02, "Ge": 0.02, "Ti": 0.75}, "threshold_shift_V": 0.082, "largest_force_left_eV_per_angstrom": 0.08, "dopants": {"Ge": {"effective_coordination_number": 4.1, "oxygen_bond_angstrom": 1.759, "share_of_its_oxygens_on_Si": 0.46, "share_of_its_oxygens_on_Hf": 0.42}, "Ti": {"effective_coordination_number": 4.23, "oxygen_bond_angstrom": 1.853, "share_of_its_oxygens_on_Si": 0.11, "share_of_its_oxygens_on_Hf": 0.56}}, "Si_O_Si_bridges": 40, "oxygens_on_one_Si": 16, "O_O_bonds": 0}, "structure_from_the_learned_potentials": {"cell_angstrom": [10.5, 10.5, 29.0], "elements": "Si Si O O Si O Si O Si Si O O O O O O Si O O Si O O Si O O O O O Si O O O O Si O O Si Si O O Si O Si Si O O Si Si O O O O O O Si O O O O O O O Si O O Si O Si Si O O Si O O O Hf Hf O Hf Hf O Hf Hf O O O O O O Hf O O O O O O O O O Hf Hf O O O Hf Hf O O O Hf O O O O Hf O Hf O O Hf Hf O Hf Hf Hf Hf O O O O O Hf O Hf O O O O O Hf O O O Hf O O Ge O O O O O Ge O O Ge Ti O Ge O O O O Ge O Ge O Ti", "tags": "101011110001111000100001101100000001100111100011101010011100011000010001112212221112122122111221222121121112122221211122121121211122221121211122111111111111111111111111", "positions_angstrom": [[10.352, 4.148, 11.6], [3.743, 7.962, 6.158], [3.073, 9.253, 13.721], [6.683, 7.696, 8.052], [10.194, 7.038, 12.175], [1.27, 7.807, 9.491], [7.084, 9.9, 11.985], [2.73, 5.636, 9.188], [7.82, 4.75, 7.21], [2.595, 2.684, 7.487], [5.491, 1.182, 6.324], [6.733, 5.554, 12.559], [4.778, 7.365, 12.912], [6.301, 9.817, 10.543], [8.3, 9.189, 15.288], [7.615, 5.301, 8.729], [2.109, 6.927, 8.467], [10.08, 1.79, 8.323], [6.061, 6.824, 10.461], [6.416, 6.373, 8.937], [4.412, 10.348, 8.286], [3.906, 3.559, 7.806], [4.159, 0.345, 6.75], [8.61, 10.442, 11.872], [7.067, 8.32, 12.478], [9.396, 4.462, 7.047], [0.35, 5.659, 11.74], [4.358, 1.401, 10.685], [6.806, 7.455, 6.441], [1.114, 6.364, 7.335], [6.284, 1.548, 8.82], [2.072, 2.208, 8.923], [2.573, 7.153, 5.305], [4.028, 4.717, 8.927], [5.128, 5.672, 8.274], [0.297, 3.85, 10.054], [10.24, 8.333, 9.55], [6.64, 1.864, 7.255], [7.368, 5.939, 6.185], [3.622, 7.174, 15.359], [0.325, 4.069, 14.405], [8.755, 4.01, 11.832], [10.152, 0.185, 11.403], [9.496, 8.738, 6.513], [3.752, 9.564, 5.857], [1.523, 3.654, 6.814], [7.254, 4.01, 12.387], [0.535, 2.343, 9.5], [4.215, 4.06, 10.398], [0.493, 5.216, 5.118], [9.171, 6.876, 13.395], [6.892, 3.44, 6.978], [0.531, 3.442, 12.926], [9.544, 8.254, 8.074], [1.056, 6.641, 5.743], [9.473, 7.587, 10.78], [10.385, 9.855, 10.034], [0.035, 1.648, 10.87], [3.296, 7.754, 7.722], [2.926, 1.389, 6.596], [8.011, 1.134, 6.857], [9.245, 4.271, 14.817], [4.22, 8.196, 14.222], [10.473, 7.84, 5.56], [5.292, 7.533, 5.825], [9.605, 1.288, 6.829], [10.063, 10.273, 6.448], [4.812, 2.846, 11.268], [0.107, 3.94, 6.11], [7.954, 8.522, 5.97], [10.096, 2.412, 5.721], [6.141, 6.996, 12.081], [6.192, 2.279, 20.138], [5.688, 9.313, 20.195], [2.022, 4.015, 22.066], [8.742, 0.514, 23.447], [7.049, 3.934, 19.152], [4.741, 7.52, 21.872], [3.495, 0.516, 23.457], [6.156, 2.265, 22.347], [10.251, 7.591, 18.795], [1.569, 7.436, 19.541], [9.122, 3.34, 16.561], [9.993, 4.018, 21.861], [0.674, 2.188, 20.13], [9.992, 0.517, 21.865], [4.791, 2.269, 23.823], [5.359, 9.12, 15.015], [4.741, 0.52, 21.869], [0.909, 5.766, 22.347], [4.002, 1.026, 17.936], [3.358, 8.415, 18.937], [8.225, 10.364, 19.948], [9.99, 7.517, 21.862], [2.022, 7.518, 22.067], [3.345, 6.128, 20.003], [10.04, 2.268, 23.821], [7.6, 9.267, 23.871], [7.599, 5.762, 23.876], [8.095, 7.229, 14.98], [6.156, 9.266, 22.349], [10.462, 4.504, 17.66], [0.74, 0.771, 17.97], [2.349, 2.266, 23.882], [5.004, 7.403, 19.709], [10.161, 0.294, 19.612], [3.465, 2.1, 20.142], [2.35, 9.267, 23.882], [0.932, 9.357, 20.222], [3.494, 7.516, 23.459], [7.271, 0.516, 22.056], [4.741, 4.023, 21.872], [2.021, 0.516, 22.069], [3.398, 9.486, 16.608], [0.909, 2.266, 22.351], [6.203, 10.333, 17.839], [1.837, 4.882, 16.534], [5.938, 5.574, 20.21], [10.041, 9.262, 23.822], [8.745, 7.512, 23.448], [10.313, 4.047, 19.603], [7.598, 2.264, 23.87], [5.013, 0.732, 19.674], [5.432, 5.2, 16.525], [0.908, 9.265, 22.35], [2.274, 1.866, 18.518], [7.272, 4.016, 22.057], [9.145, 9.768, 17.778], [4.917, 6.854, 17.656], [5.116, 4.067, 18.382], [7.268, 7.514, 22.063], [3.494, 4.016, 23.458], [10.04, 5.763, 23.818], [8.744, 4.013, 23.446], [8.571, 5.358, 19.432], [2.011, 6.765, 17.517], [4.791, 5.767, 23.833], [3.704, 4.467, 16.062], [2.348, 5.767, 23.878], [3.903, 4.232, 19.922], [1.141, 5.431, 14.761], [7.24, 4.138, 17.104], [4.793, 9.268, 23.828], [6.154, 5.764, 22.354], [9.007, 1.456, 15.981], [0.831, 5.665, 20.263], [8.822, 6.782, 18.398], [8.812, 6.588, 16.681], [6.4, 6.276, 15.198], [0.666, 0.061, 12.649], [2.302, 3.848, 18.506], [6.412, 3.172, 11.264], [1.329, 9.296, 13.647], [6.966, 3.152, 13.778], [5.174, 1.416, 15.324], [3.415, 7.787, 17.07], [4.948, 10.388, 16.315], [0.592, 9.562, 15.206], [7.575, 9.521, 18.608], [4.426, 2.704, 12.853], [7.33, 7.766, 18.764], [8.764, 2.826, 18.873], [0.826, 3.154, 15.709], [5.726, 1.885, 13.746], [0.939, 7.933, 12.655], [5.312, 0.413, 9.637], [6.278, 0.415, 12.95], [9.564, 10.24, 16.016]]}, "structure_after_r2SCAN": {"cell_angstrom": [10.5, 10.5, 29.0], "elements": "Si Si O O Si O Si O Si Si O O O O O O Si O O Si O O Si O O O O O Si O O O O Si O O Si Si O O Si O Si Si O O Si Si O O O O O O Si O O O O O O O Si O O Si O Si Si O O Si O O O Hf Hf O Hf Hf O Hf Hf O O O O O O Hf O O O O O O O O O Hf Hf O O O Hf Hf O O O Hf O O O O Hf O Hf O O Hf Hf O Hf Hf Hf Hf O O O O O Hf O Hf O O O O O Hf O O O Hf O O Ge O O O O O Ge O O Ge Ti O Ge O O O O Ge O Ge O Ti", "tags": "101011110001111000100001101100000001100111100011101010011100011000010001112212221112122122111221222121121112122221211122121121211122221121211122111111111111111111111111", "positions_angstrom": [[10.442, 4.162, 11.505], [3.743, 7.962, 6.158], [3.244, 9.284, 13.587], [6.683, 7.696, 8.052], [10.328, 7.062, 12.082], [1.296, 7.838, 9.477], [7.17, 9.894, 11.938], [2.73, 5.635, 9.192], [7.82, 4.75, 7.21], [2.595, 2.684, 7.487], [5.491, 1.182, 6.324], [6.886, 5.569, 12.485], [4.871, 7.334, 12.825], [6.37, 9.806, 10.507], [8.438, 9.213, 15.206], [7.615, 5.301, 8.729], [2.109, 6.927, 8.467], [10.08, 1.79, 8.323], [6.084, 6.842, 10.441], [6.416, 6.373, 8.937], [4.412, 10.348, 8.286], [3.906, 3.559, 7.806], [4.159, 0.345, 6.75], [8.701, 10.417, 11.849], [7.167, 8.318, 12.451], [9.396, 4.462, 7.047], [0.432, 5.675, 11.619], [4.42, 1.391, 10.7], [6.806, 7.455, 6.441], [1.114, 6.364, 7.335], [6.284, 1.548, 8.82], [2.072, 2.208, 8.923], [2.573, 7.153, 5.305], [4.028, 4.717, 8.927], [5.128, 5.672, 8.274], [0.31, 3.876, 9.945], [10.273, 8.375, 9.519], [6.64, 1.864, 7.255], [7.368, 5.939, 6.185], [3.759, 7.173, 15.223], [0.595, 4.036, 14.248], [8.862, 3.98, 11.795], [10.223, 0.205, 11.361], [9.496, 8.738, 6.513], [3.752, 9.564, 5.857], [1.523, 3.654, 6.814], [7.361, 4.015, 12.334], [0.541, 2.354, 9.47], [4.254, 4.053, 10.389], [0.493, 5.216, 5.118], [9.35, 6.899, 13.33], [6.892, 3.44, 6.978], [0.737, 3.447, 12.75], [9.544, 8.254, 8.074], [1.056, 6.641, 5.743], [9.522, 7.639, 10.758], [10.438, 9.903, 9.975], [0.052, 1.688, 10.856], [3.296, 7.754, 7.722], [2.926, 1.389, 6.596], [8.011, 1.134, 6.857], [9.524, 4.21, 14.679], [4.358, 8.203, 14.111], [10.473, 7.84, 5.56], [5.292, 7.533, 5.825], [9.605, 1.288, 6.829], [10.063, 10.273, 6.448], [4.88, 2.849, 11.249], [0.107, 3.94, 6.11], [7.954, 8.522, 5.97], [10.096, 2.412, 5.721], [6.247, 6.994, 12.039], [6.587, 2.157, 19.947], [6.123, 9.216, 19.993], [2.442, 3.917, 21.872], [9.161, 0.416, 23.254], [7.421, 3.844, 18.994], [5.16, 7.422, 21.679], [3.915, 0.418, 23.264], [6.576, 2.168, 22.153], [10.597, 7.522, 18.642], [1.927, 7.342, 19.382], [9.471, 3.268, 16.412], [10.412, 3.92, 21.668], [1.066, 2.088, 19.949], [10.411, 0.419, 21.672], [5.211, 2.171, 23.63], [5.549, 9.083, 14.866], [5.16, 0.422, 21.676], [1.328, 5.668, 22.154], [4.363, 0.964, 17.777], [3.74, 8.324, 18.82], [8.654, 10.117, 19.872], [10.409, 7.419, 21.669], [2.441, 7.42, 21.874], [3.732, 6.024, 19.842], [10.459, 2.171, 23.628], [8.019, 9.169, 23.678], [8.018, 5.664, 23.683], [8.272, 7.26, 14.883], [6.575, 9.168, 22.156], [10.809, 4.477, 17.478], [1.082, 0.706, 17.78], [2.768, 2.168, 23.689], [5.396, 7.294, 19.521], [10.527, 0.176, 19.425], [3.828, 2.009, 19.977], [2.769, 9.169, 23.688], [1.339, 9.282, 20.032], [3.913, 7.418, 23.265], [7.69, 0.418, 21.862], [5.161, 3.926, 21.678], [2.44, 0.418, 21.875], [3.696, 9.437, 16.545], [1.328, 2.168, 22.157], [6.555, 10.26, 17.695], [2.161, 4.848, 16.34], [6.345, 5.486, 20.02], [10.46, 9.164, 23.628], [9.164, 7.414, 23.255], [10.715, 3.956, 19.407], [8.017, 2.166, 23.677], [5.372, 0.64, 19.502], [5.771, 5.061, 16.374], [1.327, 9.167, 22.157], [2.621, 1.775, 18.344], [7.691, 3.918, 21.863], [9.436, 9.729, 17.641], [5.221, 6.74, 17.47], [5.468, 3.964, 18.235], [7.687, 7.416, 21.87], [3.913, 3.918, 23.264], [10.459, 5.665, 23.625], [9.164, 3.915, 23.253], [8.959, 5.264, 19.26], [2.348, 6.674, 17.4], [5.21, 5.669, 23.64], [4.026, 4.407, 15.897], [2.767, 5.669, 23.684], [4.237, 4.126, 19.755], [1.426, 5.389, 14.593], [7.601, 4.071, 16.966], [5.212, 9.171, 23.634], [6.573, 5.666, 22.161], [9.282, 1.41, 15.796], [1.229, 5.561, 20.081], [9.18, 6.693, 18.223], [9.104, 6.554, 16.504], [6.611, 6.259, 15.086], [0.775, 0.058, 12.571], [2.63, 3.758, 18.332], [6.483, 3.182, 11.234], [1.503, 9.284, 13.511], [7.065, 3.188, 13.745], [5.38, 1.412, 15.282], [3.737, 7.72, 16.944], [5.248, 10.336, 16.216], [0.786, 9.452, 15.084], [7.885, 9.408, 18.514], [4.521, 2.715, 12.843], [7.656, 7.643, 18.577], [9.152, 2.741, 18.7], [1.134, 3.104, 15.521], [5.843, 1.899, 13.688], [1.11, 7.935, 12.506], [5.337, 0.393, 9.631], [6.388, 0.447, 12.877], [9.783, 10.191, 15.871]]}, "run_times": ["melt and quench of 2 cells with the learned potential PET-MAD, 64 runs (168 atoms): 2,478 to 6,967 s each on 4 vCPUs (AMD EPYC, Intel Xeon).", "r²SCAN relaxation, 127 runs (168 atoms): 91 to 1,007 s each on 16 vCPUs (AMD EPYC, Intel Xeon).", "HSE06 single point, 4 runs (168 atoms): 656 to 1,028 s each on 16 vCPUs (AMD EPYC, Intel Xeon)."]}